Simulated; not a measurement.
{"formula": "C13H10N2O6", "space_group": "P-1", "property": "refractive index and optical absorption", "method": {"name": "r²SCAN+rVV10 by independent particles, moved to HSE06's gap, without excitons, local fields, phonons or spin–orbit coupling", "program": "dft", "known_error": "In our tests on three crystals of molecules or rare-gas atoms the refractive index was 6 to 9% too high, partly because their relaxed cells are denser than the measured ones."}, "notes": ["Local fields, which are strong in a molecule or a molecular ion, would lower the index most along its bonds, and can halve the birefringence, though they hardly changed a carbonate's.", "The onsets rest on HSE06's gap, which is too narrow in such crystals, and leave out excitons, which lower a real edge and so take back much of that error, or reverse it. In our two tests, that gap lay 0.3 and 0.4 eV above the measured edge of absorption.", "Coordinates of k are in the reciprocal axes of the conventional cell.", "The remaining notes are on the crystal's structure and ground state.", "In a crystal of molecules, the gap in r²SCAN+rVV10 was typically 35 to 45% narrower than by G₀W₀ in our tests."], "values": {"refractive_index_at_long_wavelengths": 1.83, "electronic_permittivity": 3.35, "refractive_index_at_589_nm": 1.91, "refractive_index_at_589_nm_by_polarisation": {"at 45° from b": 1.5, "at 41° from a": 2.0, "at 35° from c": 2.18}, "birefringence_at_long_wavelengths": 0.549, "birefringence_at_589_nm": 0.679, "abbe_number": 12, "onset_of_direct_absorption_at_1_per_μm_eV": 3.42, "onset_above_band_gap_eV": 0.23, "onset_of_direct_absorption_at_10_per_μm_eV": 3.53, "direct_absorption_at_589_nm_per_μm": 0, "efficiency_of_an_ideal_solar_cell_0.5_μm_thick_by_direct_absorption_percent": 1.7}, "structure": {"cell": {"a": 5.662, "b": 8.356, "c": 12.445, "alpha": 89.9, "beta": 85.53, "gamma": 86.41}, "sites": [["C", "2i", 0.0198, 0.301, 0.4394], ["C", "2i", 0.0588, 0.4521, 0.2733], ["C", "2i", 0.0768, 0.0461, 0.6564], ["C", "2i", 0.074, 0.5879, 0.6337], ["C", "2i", 0.0917, 0.2532, 0.9774], ["C", "2i", 0.1079, 0.8367, 0.3745], ["C", "2i", 0.1243, 0.7352, 0.4629], ["C", "2i", 0.2473, 0.2276, 0.416], ["C", "2i", 0.2856, 0.3796, 0.2537], ["C", "2i", 0.2971, 0.1409, 0.9381], ["C", "2i", 0.3288, 0.802, 0.3125], ["C", "2i", 0.3798, 0.2664, 0.3225], ["C", "2i", 0.4138, 0.8732, 0.2078], ["H", "2i", 0.0114, 0.4615, 0.7827], ["H", "2i", 0.04, 0.2249, 0.0613], ["H", "2i", 0.0621, 0.7589, 0.0686], ["H", "2i", 0.033, -0.0108, 0.7346], ["H", "2i", 0.1413, 0.3774, 0.9734], ["H", "2i", 0.2494, 0.5302, 0.6175], ["H", "2i", 0.2514, 0.0159, 0.9361], ["H", "2i", 0.3195, 0.1408, 0.4711], ["H", "2i", 0.4486, 0.1488, 0.9862], ["H", "2i", 0.4444, 0.7895, 0.6955], ["O", "2i", 0.2632, 0.0095, 0.6037], ["O", "2i", 0.2956, 0.9733, 0.1613], ["O", "2i", 0.3666, 0.5483, 0.1108], ["O", "2i", 0.3344, 0.6501, 0.4513], ["O", "2i", 0.3729, 0.1873, 0.8277], ["O", "2i", 0.3767, 0.6488, 0.8631], ["N", "2i", 0.4355, 0.4293, 0.1597], ["N", "2i", 0.4625, 0.6915, 0.3571]], "relaxed_in": "r²SCAN+rVV10", "starting_structure": "a measured one from the Crystallography Open Database"}, "ground_state": {"method": "r²SCAN+rVV10", "program": "dft", "energy_above_hull_meV_per_atom": 415, "magnetic_order": "none"}, "notes_on_the_results": {"notes": ["Every transition is moved up by 0.90 eV, which makes the least direct gap 3.33 eV, as in HSE06. The band gap in HSE06 is 3.19 eV, and without phonons nothing is absorbed between the two.", "The transition across r²SCAN+rVV10's least direct gap, at the zone-boundary point k = (0.5, 0.5, 0), is forbidden or nearly so: its Kane energy 2|p|²/m is under 0.01 eV. The first transition at that point whose mean Kane energy is 1 eV or more lies 0.26 eV higher.", "Some polarisation reaches 1 per μm at 3.35 eV, and at 3.81 eV all of them do, a spread of 0.46 eV. The first polarisation lies at 39° from b and the last at 26° from b, 60° apart.", "Up to 10 eV, the mean ε₂, smoothed by 0.1 eV, has 5 peaks, of which the lowest in energy and the most prominent are 5.3 at 3.8 eV, 1.9 at 5.1 eV, 3.5 at 6.3 eV and 1.0 at 8.3 eV.", "Sunlight (AM1.5G) offers 1.1 mA/cm² above the band gap of 3.19 eV, of which a film 500 nm thick on a mirror, with no reflection at its front, absorbs 0.6 by direct transitions. With only the radiative loss of a perfect absorber with that gap, a film's efficiency would be 1.7%.", "The remaining notes are on the crystal's structure and ground state.", "Its volume ends 6% smaller than in the measured structure from which it began. The calculation leaves out thermal and zero-point expansion."]}, "run_times": {"this_property": ["HSE06 single point with band energies (62 atoms, 18 k-points, bands at 7 k-points): 48 s on 32 vCPUs (Intel Xeon).", "r²SCAN+rVV10 single point with independent-particle optics (62 atoms, 30 k-points, 253 bands, k·p interpolation between the k-points): 80 s on 16 vCPUs (Intel Xeon).", "r²SCAN+rVV10 single point with independent-particle optics (62 atoms, 30 k-points, 1 k-point for the optics, 80 empty bands): 42 s on 16 vCPUs (Intel Xeon).", "Together these used 58 vCPU-minutes."]}}